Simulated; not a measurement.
{"formula": "Sr2Fe3O3Se2", "space_group": "Pbam", "property": "magnetic ground state among collinear orders", "method": {"name": "r²SCAN", "program": "dft", "known_error": "On insulators without a U in our tests, it told rightly whether a magnet has a net moment or is an antiferromagnet in 124 of 135, missed measured ordered moments by 0.4 μB on average, and gave an order to 9 of 22 that really have none. Its competing phases and elements may have used one too. Put on one zero, their energies agreed within 0.13 meV per atom in nine of ten, but about one magnetic run in fifty ended in another state."}, "notes": ["The moments are spins alone, and a site's is that within a sphere whose radius is about 0.4 of its atom's shortest bond.", "A label such as Fe1 counts that element's sites, in the structure's order.", "r²SCAN puts the magnetic metals Cr, Fe and Co too low in energy beside many of their compounds, so this crystal's energy above the hull may be too high."], "caution": "Some of these results are doubtful; see the notes after them.", "values": {"magnetic_order": "antiferromagnetic", "kind_of_order_is_decided_in_this_method": true, "net_moment_μB_per_formula_unit": 0.0, "site_moments_μB": {"Fe1": [3.19, -3.19], "Fe2": [3.18, -3.18], "O2": [0.06, -0.06], "Se": [0.07, -0.07, 0.02, -0.02]}, "list_of_orders": [{"order": "the ground state's order (spins opposed in half of the Fe1–Fe2 pairs at 2.97 Å, all of the Fe2–Fe2 pairs at 3.98 Å, all at 4.21 Å, none at 4.40 Å, half of the Fe1–Fe2 pairs at 5.03 Å and half of the Fe1–Fe1 pairs at 6.44 Å)", "energy_meV_per_magnetic_atom": -82}, {"order": "spins opposed in half of the Fe1–Fe2 pairs at 2.97 Å, all of the Fe2–Fe2 pairs at 3.98 Å, all at 4.21 Å, all at 4.40 Å, half of the Fe1–Fe2 pairs at 5.03 Å and none of the Fe1–Fe1 pairs at 6.44 Å", "energy_meV_per_magnetic_atom": -81}, {"order": "spins opposed in half of the Fe1–Fe2 pairs at 2.97 Å, all of the Fe2–Fe2 pairs at 3.98 Å, all at 4.21 Å, all at 4.40 Å, half of the Fe1–Fe2 pairs at 5.03 Å and all of the Fe1–Fe1 pairs at 6.44 Å", "energy_meV_per_magnetic_atom": -78}, {"order": "parallel spins", "energy_meV_per_magnetic_atom": 0}]}, "structure": {"cell": {"a": 7.81, "b": 10.266, "c": 3.947}, "sites": [["Sr", "4g", 0.0914, 0.3493, 0], ["Fe", "2a", 0, 0, 0], ["Fe", "4h", 0.2435, 0.5868, 0.5], ["O", "2d", 0, 0.5, 0.5], ["O", "4g", 0.2329, 0.0824, 0], ["Se", "4h", 0.0988, 0.8348, 0.5]], "relaxed_in": "r²SCAN", "starting_structure": "a calculated one from the Open Quantum Materials Database"}, "ground_state": {"method": "r²SCAN", "program": "dft", "energy_above_hull_meV_per_atom": 101}, "notes_on_the_results": {"notes": ["By their coarse meshes of k-points, the list's energies can be several meV off.", "Spins are opposed in half of the Fe1–Fe2 pairs at 2.95 Å and in all of the Fe1–Fe1 pairs at 3.95 Å. The pairs that O bridges at over 140° are Fe–O–Fe at 3.95 Å (169°) and 4.20 Å (180°), all opposed.", "This is the lowest state found from 26 collinear starts. The list's distances and energies, per Fe, are from rougher runs with fewer k-points, on the structure relaxed from parallel spins. With the two compared states relaxed and with the full k-points, this state lies 89 meV per Fe below parallel spins. The list leaves out further states, from −66 up.", "In its magnetic order, a distortion shifts atoms by up to 0.04 Å, which is averaged out in the structure that is given. Before that averaging, Fe2 has 3 O (1 at 1.95, 1 at 2.01 and 1 at 2.10 Å).", "Without a U, the gap in r²SCAN of a compound with moments on an open d shell can be several times too narrow."]}}